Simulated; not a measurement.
{"formula": "K3NaZn2F9", "space_group": "P-3m1", "property": "magnetic ordering temperature, exchange couplings and magnons", "method": {"name": "r²SCAN linear response, with a classical Monte Carlo", "program": "The DFT code and UppASD 6.0.2", "known_error": "Our tests had too few crystals with such spins to give its error, but a weak ferromagnet's temperature can be over ten times too high."}, "notes": ["These values belong to the calculated collinear order, which may well not be the real one, and another order would have others.", "The spins are turned slightly, with all the electrons free to relax, and the energy is mapped on E = −Σ J e·e over pairs of unit vectors, so a positive J favours parallel spins.", "The response is on a k-mesh of 525 points, with 162 empty bands and a smearing of 0.1 eV.", "The Curie–Weiss temperature is much rougher than an ordering temperature, and can have the wrong sign where couplings compete.", "An element's sites are numbered as they come in the structure.", "The remaining notes are on the crystal's structure and ground state.", "Without a U, r²SCAN can turn an insulating oxide or halide with moments into a metal.", "r²SCAN can give a metal moments that are too large, or that the real one lacks, and can choose the wrong order."], "caution": "Some of these results are doubtful; see the notes after them.", "values": {"curie_temperature_K": null}, "structure": {"cell": {"a": 5.758, "c": 7.127}, "sites": [["K", "1a", 0, 0, 0], ["K", "2d", "1/3", "2/3", 0.3465], ["Na", "1b", 0, 0, 0.5], ["Zn", "2d", "1/3", "2/3", 0.8393], ["F", "3e", 0.5, 0, 0], ["F", "6i", 0.1741, 0.8259, 0.6863]], "relaxed_in": "r²SCAN", "starting_structure": "a calculated one from the Alexandria database"}, "ground_state": {"method": "r²SCAN", "program": "dft", "energy_above_hull_meV_per_atom": 3, "magnetic_order": "ferromagnetic", "kind_of_order_is_decided_in_this_method": false}, "notes_on_the_results": {"notes": ["None of the figures below is given as a value, since its spins lie on molecules or small clusters, whose atoms turn together, and the model takes each atom for a spin of its own.", "An oxide or a halide without a gap is often a false metal, whose couplings can be far from the real crystal's.", "In this calculation it is a metal. Its spins are Zn 0.40 and F1 0.07 μB, with what they induce around them.", "The chief couplings in meV, each with the first atom's number of such neighbours: Zn–F1 +19.4 (3 at 2.02 Å), −0.20 (6 at 4.54 Å); F1–F1 −0.43 (4 at 2.88 Å); Zn–Zn +14.3 (3 at 4.04 Å), +0.25 (3 at 5.87 Å).", "All of one atom's couplings add up to: Zn +102, F1 +36.4 meV. The model fades them out between 7 and 14 Å, and each sum is of the faded ones, though the chief couplings are given whole.", "In the model this order is stable against every small turn, so no spiral, canting or other order lies lower.", "In a classical Monte Carlo (UppASD) it orders at 120 K, against 284 K in mean field. Moments this small change their size as they turn, which the model leaves out, so the temperatures may be wrong by a factor of two or more. The Curie–Weiss temperature is +237 K.", "Magnons, by UppASD's linear spin-wave theory without anisotropy: their band is 1420 meV wide, and the stiffness D of ħω = Dq² is 404 meV Å², the geometric mean of three principal values that run from 110 to 790. That is an exchange stiffness A of 0.79 pJ/m. The higher magnons would be broadened by the electrons' spin flips. The model holds these small moments at a fixed size, so its magnons may be far off.", "The remaining notes are on the crystal's structure and ground state.", "The magnetic order is undecided, since the lowest states are too close to rank with confidence.", "The Zn ions lie on a symmetry axis and, by a rough count from the net moment, may have their d level partly filled, and no run started from a Jahn–Teller distortion that alternates from ion to ion. So r²SCAN could have missed a gap that needs such a distortion, or an order of the orbitals or charges.", "The ground state's Fermi level lies about 0.2 eV below a gap of about 6.0 eV, with 1 hole between them for every 15 atoms."]}, "run_times": {"this_property": ["r²SCAN single point (15 atoms, 100 k-points, spin-polarised, light settings): 16 s on 4 vCPUs (Intel Xeon).", "r²SCAN single point with exchange couplings (15 atoms, 525 k-points, spin-polarised): 41 min on 16 vCPUs (Intel Xeon).", "UppASD, classical Heisenberg Monte Carlo temperature scan with the model's ground state and spin waves (5 spins and 677 couplings per cell, supercells of some thousands of spins): 40 s on 16 vCPUs (AMD EPYC).", "Together these used 11 vCPU-hours."]}}